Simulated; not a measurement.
{"formula": "Sr2ZnF6", "space_group": "P2_1/c", "property": "Bader charges", "method": {"name": "r²SCAN, with Bader's analysis of the density", "program": "our DFT code", "known_error": "In our tests on over 100 crystals, our DFT code's and VASP's mean charges of an element differed by 0.01 e in the median, and by about 0.3 e at most, in perchlorates, where our DFT code's match a calculation with all the electrons."}, "notes": ["A Bader charge is not an oxidation state: in a salt it's usually smaller, and in an alloy it also counts how the atoms share the space.", "Our own script averages the atoms' charges, and gives any maximum of the density on a bond between two like atoms of a non-metal or metalloid to those atoms.", "The remaining notes are on the crystal's structure and ground state.", "The gap of a halide in r²SCAN is typically 25 to 35% too narrow, by our tests."], "values": {"mean_charges_e": {"Sr": 1.73, "Zn": 1.47, "F": -0.82}, "mean_basin_volumes_Å3": {"Sr": 16.4, "Zn": 8.2, "F": 15.3}}, "structure": {"cell": {"a": 5.382, "b": 6.508, "c": 9, "beta": 122.34}, "sites": [["Sr", "4e", 0.281, 0.1032, 0.7403], ["Zn", "2a", 0, 0, 0], ["F", "4e", 0.128, 0.0445, 0.2481], ["F", "4e", 0.2017, 0.7148, 0.0631], ["F", "4e", 0.3653, 0.1487, 0.0508]], "relaxed_in": "r²SCAN", "starting_structure": "a calculated one from the Alexandria database"}, "ground_state": {"method": "r²SCAN", "program": "our DFT code", "energy_above_hull_meV_per_atom": 50, "magnetic_order": "none"}, "run_times": {"this_property": ["Our DFT code, r²SCAN single point with Bader charges (18 atoms, 144 k-points): 11 s on 16 vCPUs (AMD EPYC)."]}}